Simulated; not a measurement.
{"material": "amorphous Sn₆₆Al₂₇W₇ oxide", "family": "amorphous oxide semiconductors", "design": {"base": "Sn", "second": "Al", "second_percent": 27, "third": "W", "third_percent": 7, "fourth": null, "fourth_percent": 0}, "nominal_atomic_percent": {"Al": 9.2, "O": 65.93, "Sn": 22.49, "W": 2.39}, "method": "One cell of this glass, which learned potentials quenched from the melt and DFT then relaxed. One cell's values scatter about the glass's. Springs kept the hot anions from pairing. So fast a quench leaves more disorder than a real glass has, and the composition may really crystallise or unmix. VASP then calculated the cells in r²SCAN+rVV10 at one k-point, without spin. A cell counts as relaxed if no force is over 0.15 eV/Å. A learned potential proposes how the ions follow a strain or a field, and directions in which it slides are pinned. That can leave one cell's modulus a fifth too high. The moduli are Voigt's averages, an upper bound. Neighbours are counted within 1.32 times the cation's usual distance to its three nearest anions, and their means are over the cations. The mean bond length averages each kind of bond's median. The formation energy is from the elements' crystals and molecules, whose runs had their own cutoff and k-meshes, with no correction. The electrons' responses are plain r²SCAN's. The spectrum is of independent electrons on a finer mesh, with the empty bands raised by HSE06's shift. Tauc's line is fitted where α is 30,000 to 200,000 per cm, and no gap is given where it ends well below the cells' lowest transitions. The index is at 633 nm, from ε∞ in a finite field, with that spectrum's dispersion.", "check_against_measurements": {"summary": "Against measurements on dense films and bulk glasses of oxides and oxynitrides, this method's mean error, and its root-mean-square error in a change, were: density 1% low and 5% (45 cases); Young's modulus 18% low and 21% (29 cases); index 1% high and 3% (34 cases); dielectric constant κ 3% low and 37% (76 cases); Tauc gap 13% low and 23% (31 cases, and 1 with no value). Over amorphous materials of all sorts, they were 1% high and 2% for 50 bond lengths, and 1% high and 13% for 53 coordination numbers. No formation energy or thermal conductivity was compared.", "properties": {"density": {"bar": "met", "least_change_taken_as_resolved": "12%"}, "Young's modulus": {"bar": "missed, with an error in a change of 21% (23% among films), against a bar of 11% and 64% for predicting no change", "least_change_taken_as_resolved": "26%"}, "refractive index": {"bar": "missed, with an error in a change of 4.1% among films, against a bar of 3.5% and 19% for predicting no change", "least_change_taken_as_resolved": "7%"}, "dielectric constant κ": {"bar": "missed, with an error in a change of 37% (45% among films), against a bar of 15% and 90% for predicting no change", "least_change_taken_as_resolved": "57%"}, "mean bond length": {"bar": "missed, with an error in a change of 2.7% among films, against a bar of 2% and 22% for predicting no change", "least_change_taken_as_resolved": "4%"}, "mean coordination number": {"bar": "missed, with an error in a change of 13% (15% among films), against a bar of 10% and 69% for predicting no change", "least_change_taken_as_resolved": "17%"}}}, "atoms_in_the_cell": {"Al": 10, "O": 67, "Sn": 23, "W": 2}, "density_g_per_cm3": 5.601, "youngs_modulus_gpa": 121.336, "mean_coordination": 5.486, "mean_bond_length_angstrom": 1.99, "formation_energy_ev_per_atom": -2.104, "static_dielectric_constant": 12.804, "refractive_index": 1.939, "tauc_gap_ev": 3.194, "bulk_modulus_gpa": 96.674, "shear_modulus_gpa": 47.0, "electronic_dielectric_constant": 3.609, "hse06_gap_between_levels_at_gamma_ev": 2.941, "failures": [], "structure_from_the_learned_potential": {"cubic_cell_side_angstrom": 10.976, "positions_angstrom": {"Al": [[8.364, 5.62, 7.825], [4.077, 1.98, 8.623], [1.114, 3.894, 4.426], [1.679, 7.178, 8.452], [10.724, 5.496, 6.227], [4.797, 7.268, 2.493], [0.645, 10.164, 7.458], [0.856, 7.947, 5.772], [7.925, 0.745, 3.673], [6.248, 7.948, 7.024]], "O": [[3.605, 1.382, 10.249], [10.34, 4.167, 4.988], [0.122, 2.2, 7.13], [1.735, 10.904, 6.238], [6.782, 4.855, 4.4], [6.163, 8.554, 8.704], [8.832, 5.534, 3.092], [3.116, 3.498, 1.129], [8.993, 6.056, 6.204], [10.112, 4.875, 7.989], [7.718, 8.35, 0.616], [6.905, 10.15, 3.656], [5.727, 1.471, 8.264], [8.155, 2.447, 1.075], [0.749, 2.106, 4.459], [2.935, 2.148, 7.228], [1.398, 5.704, 0.396], [8.534, 10.97, 2.028], [4.794, 8.359, 6.235], [5.936, 2.729, 10.554], [0.695, 6.778, 7.056], [1.498, 4.576, 6.022], [8.767, 2.053, 9.652], [7.634, 8.372, 5.989], [8.366, 2.446, 6.7], [0.17, 6.684, 4.772], [5.532, 3.345, 6.266], [1.928, 5.329, 8.74], [4.167, 5.689, 3.231], [9.058, 8.015, 3.674], [8.627, 2.423, 3.604], [5.264, 0.677, 1.783], [6.456, 7.357, 3.292], [0.323, 7.317, 9.653], [8.255, 6.74, 9.179], [2.248, 8.638, 4.871], [3.946, 10.553, 8.231], [0.627, 8.363, 2.405], [1.87, 8.775, 7.533], [9.103, 0.331, 4.974], [2.877, 7.302, 1.832], [6.641, 6.213, 6.92], [9.945, 10.783, 7.912], [1.057, 4.962, 3.001], [4.299, 0.264, 5.501], [2.844, 0.193, 3.389], [10.656, 9.187, 6.2], [3.087, 3.17, 4.315], [7.093, 4.383, 8.453], [6.383, 1.357, 4.466], [0.774, 3.077, 9.516], [4.287, 3.75, 8.641], [2.005, 9.7, 0.741], [7.416, 10.857, 10.355], [10.158, 6.965, 1.022], [4.393, 9.016, 2.963], [2.817, 7.974, 9.792], [1.21, 0.017, 9.01], [5.651, 3.348, 2.658], [7.096, 10.706, 7.15], [4.793, 9.805, 10.545], [5.273, 6.951, 0.813], [9.418, 4.69, 10.68], [4.248, 5.361, 6.222], [7.256, 4.99, 0.864], [4.802, 6.269, 8.797], [10.266, 0.484, 10.882]], "Sn": [[2.51, 1.371, 5.143], [7.816, 6.602, 4.713], [6.611, 1.666, 6.445], [7.644, 3.64, 10.274], [10.596, 1.462, 8.966], [4.827, 7.796, 10.133], [8.421, 6.542, 0.124], [7.617, 3.956, 2.705], [4.694, 2.38, 1.023], [1.221, 7.775, 0.44], [3.37, 9.624, 6.436], [10.536, 6.625, 2.95], [4.995, 10.912, 3.581], [8.828, 9.921, 6.4], [0.162, 5.12, 9.786], [2.369, 9.223, 2.91], [2.678, 5.229, 1.876], [1.638, 3.591, 7.69], [5.96, 10.544, 8.943], [2.878, 10.465, 10.059], [7.678, 8.789, 2.488], [9.848, 2.3, 5.416], [4.851, 4.203, 4.471]], "W": [[5.246, 4.941, 7.654], [8.583, 0.804, 0.363]]}}, "structure_relaxed_by_dft": {"cubic_cell_side_angstrom": 10.959, "positions_angstrom": {"Al": [[8.331, 5.597, 7.802], [4.071, 1.994, 8.623], [1.13, 3.892, 4.423], [1.66, 7.177, 8.442], [10.707, 5.483, 6.217], [4.794, 7.26, 2.49], [0.651, 10.148, 7.433], [0.864, 7.93, 5.767], [7.916, 0.75, 3.668], [6.247, 7.921, 7.019]], "O": [[3.593, 1.366, 10.23], [10.33, 4.167, 4.969], [0.127, 2.205, 7.119], [1.742, 10.879, 6.217], [6.778, 4.843, 4.387], [6.16, 8.534, 8.689], [8.822, 5.516, 3.073], [3.104, 3.486, 1.131], [8.975, 6.028, 6.19], [10.075, 4.855, 7.984], [7.695, 8.349, 0.617], [6.898, 10.135, 3.682], [5.709, 1.468, 8.256], [8.121, 2.431, 1.075], [0.758, 2.106, 4.46], [2.939, 2.13, 7.214], [1.378, 5.695, 0.402], [8.524, 10.948, 2.042], [4.797, 8.323, 6.219], [5.903, 2.743, 10.52], [0.659, 6.773, 7.061], [1.489, 4.573, 6.03], [8.764, 2.054, 9.644], [7.637, 8.348, 5.997], [8.35, 2.466, 6.683], [0.174, 6.667, 4.771], [5.522, 3.353, 6.258], [1.925, 5.341, 8.735], [4.157, 5.691, 3.23], [9.051, 8.001, 3.674], [8.626, 2.421, 3.593], [5.275, 0.673, 1.78], [6.45, 7.35, 3.29], [0.308, 7.327, 9.644], [8.2, 6.696, 9.178], [2.257, 8.616, 4.851], [3.946, 10.497, 8.208], [0.63, 8.342, 2.414], [1.867, 8.747, 7.498], [9.095, 0.339, 4.965], [2.889, 7.296, 1.808], [6.63, 6.189, 6.898], [9.933, 10.767, 7.89], [1.071, 4.96, 2.999], [4.314, 0.267, 5.5], [2.844, 0.197, 3.39], [10.647, 9.179, 6.168], [3.081, 3.179, 4.33], [7.054, 4.355, 8.426], [6.377, 1.378, 4.452], [0.784, 3.071, 9.514], [4.226, 3.762, 8.63], [1.993, 9.697, 0.746], [7.397, 10.848, 10.324], [10.121, 6.985, 1.028], [4.393, 9.004, 2.958], [2.81, 7.985, 9.774], [1.215, 0.013, 8.981], [5.631, 3.345, 2.648], [7.089, 10.693, 7.13], [4.795, 9.789, 10.536], [5.281, 6.922, 0.811], [9.403, 4.678, 10.688], [4.236, 5.365, 6.206], [7.224, 4.979, 0.867], [4.795, 6.267, 8.787], [10.25, 0.472, 10.858]], "Sn": [[2.515, 1.371, 5.143], [7.802, 6.587, 4.704], [6.597, 1.669, 6.438], [7.626, 3.633, 10.253], [10.588, 1.459, 8.945], [4.826, 7.785, 10.125], [8.39, 6.531, 0.141], [7.607, 3.939, 2.692], [4.684, 2.371, 1.015], [1.207, 7.767, 0.443], [3.378, 9.595, 6.409], [10.526, 6.599, 2.948], [4.995, 10.897, 3.577], [8.821, 9.907, 6.38], [0.152, 5.106, 9.773], [2.372, 9.213, 2.89], [2.68, 5.225, 1.861], [1.666, 3.589, 7.695], [5.949, 10.522, 8.914], [2.873, 10.427, 10.031], [7.675, 8.786, 2.493], [9.838, 2.306, 5.403], [4.847, 4.208, 4.46]], "W": [[5.229, 4.93, 7.642], [8.568, 0.792, 0.366]]}}, "run_times": ["melt and quench on the learned potential PET-MAD-S 1.6 (with VASP's single points, to correct its pressure), 6 runs (98 to 102 atoms): 4,930 to 7,059 s each on 16 vCPUs (AMD EPYC).", "r²SCAN+rVV10 relaxation in VASP, 6 runs (98 to 102 atoms): 670 to 2,008 s each on 16 vCPUs (AMD EPYC).", "r²SCAN response to a field in VASP, 4 runs (98 to 102 atoms): 2,530 to 3,827 s each on 16 vCPUs (AMD EPYC).", "r²SCAN response to a field in VASP (again, by damped steps, as the Born charges had missed their sum rule) (102 atoms): 5,525 s on 16 vCPUs (AMD EPYC).", "r²SCAN+rVV10 force constants in VASP, 4 runs (98 to 102 atoms): 774 to 1,429 s each on 16 vCPUs (AMD EPYC).", "r²SCAN+rVV10 elastic constants in VASP, 6 runs (98 to 102 atoms): 1,413 to 1,825 s each on 16 vCPUs (AMD EPYC).", "HSE06 levels in VASP, 4 runs (98 to 102 atoms): 292 to 704 s each on 16 vCPUs (AMD EPYC).", "r²SCAN optical spectrum in VASP, 4 runs (98 to 102 atoms): 1,154 to 3,105 s each on 16 vCPUs (AMD EPYC)."]}